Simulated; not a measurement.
{"formula": "NaPrTiO4", "space_group": "P4/nmm", "property": "Seebeck coefficient against doping and temperature", "of": {"carriers": "holes"}, "method": {"name": "Boltzmann equation at a constant relaxation time, on HSE06's bands without spin–orbit coupling, as our own script fitted them to its levels and r²SCAN's", "program": "Our DFT code and BoltzTraP2 26.3.1", "known_error": "In our only tests with gaps over 1 eV in r²SCAN, on three oxides and TiCoSb, whose gaps reach 2.2 eV, it fell short of all 14 measured coefficients, typically by a third. Those tests were with spin–orbit coupling. Our checks add no k-points between the lines that a note describes, so a value can occasionally be off by several times what they show, above all where many bands cross near an edge, as in a supercell."}, "notes": ["Each mass is that of one parabolic band with as many holes and the same conductivity or Seebeck coefficient.", "While one sign of carrier conducts, the coefficient depends on how the relaxation time changes with energy, and not on its length. The second set of values has scattering in proportion to the density of states, which in doped crystals missed measurements by more, nearly always falling short, and sometimes had the wrong sign.", "Doping only moves the Fermi level in the static crystal's bands, which is crude at 10²¹ per cm³. Phonon drag and polarons are left out, and whether the crystal can be so doped or so heated isn't calculated.", "The remaining notes are on the crystal's structure and ground state.", "Pr is calculated as trivalent, with its 4f electrons held in the core, so their moment and levels are left out. Its PAW file is pslibrary's, regenerated with an added f projector that was set by agreement with VASP.", "Pr's filled 4f level can really lie above the anions' bands, and narrow the gap greatly.", "The gap in r²SCAN is usually too narrow, unless a real 4f level lies inside it."], "caution": "Some of these results are doubtful; see the notes after them.", "structure": {"origin_choice": 2, "cell": {"a": 3.734, "c": 13.087}, "sites": [["Na", "2c", 0.25, 0.25, 0.0826], ["Pr", "2c", 0.25, 0.25, 0.3903], ["Ti", "2c", 0.25, 0.25, 0.7749], ["O", "2c", 0.25, 0.25, 0.5715], ["O", "2c", 0.25, 0.25, 0.9081], ["O", "4f", 0.75, 0.25, 0.262]], "relaxed_in": "r²SCAN", "starting_structure": "a calculated one from the Materials Project"}, "values": {"net_doping_per_cm3": [1e+18, 1e+19, 1e+20, 1e+21], "seebeck_coefficient_microvolt_per_K": {"300 K": [731, 533, 338, 163], "600 K": [833, 635, 437, 245], "900 K": [876, 677, 479, 282]}, "seebeck_coefficient_with_scattering_by_density_of_states_microvolt_per_K": {"300 K": [655, 457, 262, 109], "600 K": [780, 582, 385, 204], "900 K": [842, 644, 446, 255]}, "seebeck_coefficient_by_axis_microvolt_per_K": {"a": {"300 K": [731, 533, 338, 164], "600 K": [834, 635, 438, 246], "900 K": [876, 678, 479, 283]}, "c": {"300 K": [720, 522, 320, 97], "600 K": [null, null, null, null], "900 K": [null, null, null, null]}}, "conductivity_over_relaxation_time_1e18_per_ohm_m_s": {"300 K": [0.0093, 0.093, 0.91, 7.8], "600 K": [0.0078, 0.078, 0.77, 7.5], "900 K": [0.0075, 0.075, 0.75, 7.4]}, "conductivity_over_relaxation_time_by_axis_1e18_per_ohm_m_s": {"a": {"300 K": [0.014, 0.14, 1.3, 12], "600 K": [0.012, 0.12, 1.1, 11], "900 K": [0.011, 0.11, 1.1, 11]}, "c": {"300 K": [0.00032, 0.0032, 0.032, 0.27], "600 K": [null, null, null, null], "900 K": [null, null, null, null]}}, "fermi_level_below_the_valence_band_top_eV": {"300 K": [-0.16, -0.1, -0.04, 0.03], "600 K": [-0.38, -0.26, -0.14, -0.01], "900 K": [-0.61, -0.43, -0.25, -0.06]}, "conductivity_mass_in_electron_masses": {"300 K": [3.0, 3.0, 3.1, 3.6], "600 K": [3.6, 3.6, 3.6, 3.8], "900 K": [3.8, 3.8, 3.8, 3.8]}, "seebeck_mass_in_electron_masses": {"300 K": [6.3, 6.3, 6.4, 6.9], "600 K": [6.9, 6.9, 6.9, 7.0], "900 K": [6.4, 6.4, 6.4, 6.3]}, "highest_power_factor_over_relaxation_time_1e10_W_per_m_K2_s": {"300 K": 21, "600 K": 45, "900 K": 59}, "doping_at_that_power_factor_per_cm3": {"300 K": 1e+21, "600 K": 1e+21, "900 K": 1e+21}, "seebeck_coefficient_at_that_power_factor_microvolt_per_K": {"300 K": 163, "600 K": 245, "900 K": 282}, "gap_of_these_bands_eV": 4.27}, "ground_state": {"method": "r²SCAN", "program": "our DFT code", "energy_above_hull_meV_per_atom": 0, "magnetic_order_without_4f_moments": "none"}, "notes_on_the_results": {"notes": ["The bands are r²SCAN's, corrected by a fit to HSE06's own levels at 58 k-points. Near the edges the fit misses a point that is left out of it by about 6 meV, on average.", "The bands have a gap of 4.27 eV, against a gap of 3.03 eV in r²SCAN. The 4f electrons of Pr are held in the core. That leaves out their moments, which would scatter the carriers, and their levels, which may lie in the gap and trap them.", "These bands leave out spin–orbit coupling, which our DFT code can't give with the PAW files that we made to hold 4f in the core. It would change the coefficient wherever it splits or moves a band's edge. In VASP's r²SCAN, the bands have a gap of 3.03 eV with it, and a gap of 3.03 eV without.", "The sums count the calculated bands' states within 1.2 eV of the band edges, with BoltzTraP2's limit on the Fermi function's argument (fd._FD_XMAX) set to 60. For the second set, our script finds the mean squared velocity at each energy in bins of 0.005 meV, on up to eight randomly shifted k-meshes.", "BoltzTraP2 interpolated the bands from 468 k-points that symmetry leaves distinct, and misses further points near the edges by about 1 meV. The crystal's lattice planes lie up to 13.1 Å apart, so each k-point near a band edge was put on a line of 16 across the zone, at right angles to those planes. As a check, the sums were repeated with lines of half as many, and with a Fourier series that is smoother from one line to the next, each time with other random shifts. That changes the given tables of Seebeck coefficients and conductivities by 3% or less, with a coefficient's size taken as at least 86 μV/K and at most 500. The values along an axis are null wherever it conducts under 2% as well as the best, since the fit's errors of a few meV can exceed the bands' own dispersion along it.", "The values without an axis are for grains of all orientations side by side. It can conduct under 5% as well along c as it does at best, so the coefficient there is of little use.", "The highest power factor is sought among the dopings of 10¹⁷ to 10²¹ per cm³ that give the coefficient the carriers' own sign, and leave the Fermi level within 0.5 eV of the gap. At 300, 600 and 900 K it is still rising at one of those limits."]}, "run_times": {"this_property": ["Our DFT code, r²SCAN single point with band energies, 5 runs (14 atoms, 50 k-points): from 8 s (bands at 4 k-points) to 22 s (bands at 10 k-points) on 4 vCPUs (Intel Xeon), summing to 64 s.", "Our DFT code, r²SCAN single point with band energies (14 atoms, 50 k-points, bands at 104 k-points): 12 s on 16 vCPUs (Intel Xeon).", "Gaussian-process model of a hybrid's correction to the bands, 3 runs: 1 to 3 s each on 4 vCPUs (AMD EPYC), summing to 6 s.", "Our DFT code, HSE06 single point with band energies, 2 runs (14 atoms, 36 k-points, light settings): 2.0 min (bands at 20 k-points) and 4.2 min (bands at 28 k-points) on 16 vCPUs.", "Our DFT code, r²SCAN single point with band energies, 2 runs (14 atoms, 50 k-points, bands at 168 k-points): 11 to 12 s each on 16 vCPUs (Intel Xeon).", "BoltzTraP2, band interpolation and Boltzmann transport, 3 runs (14 atoms, 12 bands): from 22 s (256 irreducible k-points) to 29 s (468 irreducible k-points) on 4 vCPUs (AMD EPYC), summing to 79 s.", "Together these used 2.0 vCPU-hours."]}}